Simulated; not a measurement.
{"formula": "LaSi2", "space_group": "I4_1/amd", "property": "relaxed structure and ground state", "method": {"name": "LAK", "program": "VASP 6.6.1", "in_general": "The crystal is relaxed with density functional theory in VASP, a plane-wave PAW code, using LAK, a meta-GGA functional, with spin. DFT starts from a learned potential's guess (PET-MAD or PET-OMat) where that lies near the starting structure, and from the starting structure too where the guess goes far. A few collinear magnetic orders are tried wherever a moment survives, and the relaxation keeps the starting symmetry unless such an order lowers it. All this is at 0 K, for perfectly ordered crystals, without zero-point energy, spin–orbit coupling, a Hubbard U or long-range dispersion forces. VASP gives the energies, forces and stresses, and our own optimiser moves the atoms and the cell, with the stress corrected for the finite cutoff."}, "structure": {"origin_choice": 2, "cell": {"a": 4.422, "c": 13.618}, "sites": [["La", "4a", 0, 0.75, 0.125], ["Si", "8e", 0, 0.25, 0.2898]], "relaxed_in": "LAK", "starting_structure": "a calculated one from the Materials Project", "before_relaxation": {"space_group": "I4_1/amd", "origin_choice": 2, "cell": {"a": 4.388, "c": 13.61}, "sites": [["La", "4a", 0, 0.75, 0.125], ["Si", "8e", 0, 0.25, 0.2892]]}}, "values": {"volume_Å3_per_atom": 22.19, "density_g_per_cm3": 4.87, "formation_energy_eV_per_atom": -0.575, "band_gap_eV": 0.0, "magnetic_order": "none"}, "notes_on_the_results": {"notes": ["Relaxed LaSi₂: space group I4_1/amd, 6 atoms in the primitive cell, 22.19 Å³ per atom, 4.87 g/cm³", "Neighbours: La has 12 Si (4 at 3.15 and 8 at 3.33 Å). Si has 3 Si (1 at 2.32 and 2 at 2.46 Å) and 6 La (2 at 3.15 and 4 at 3.33 Å).", "Formation energy: −0.575 eV per atom, from double hcp La (space group P6_3/mmc, antiferromagnetic in LAK, unlike the real metal) and Si (space group Fd-3m).", "Magnetism: no moments. No lower state came from starting with parallel spins.", "Band gap (LAK): none, so it is a metal. The density of states at the Fermi level, averaged over about 0.1 eV, is 0.38 per eV per atom."]}, "run_times": {"this_calculation": ["VASP, LAK single point, 4 runs (6 atoms): from 52 s (36 k-points, spin-polarised, light settings) to 92 s (400 k-points) on 4 vCPUs (Intel Xeon), summing to 4.6 min.", "The learned potential PET-OMat, finite-difference Hessian to precondition DFT's relaxation, 2 runs (6 atoms): 8 to 9 s each on 4 vCPUs (AMD EPYC).", "VASP, LAK relaxation (6 atoms, 147 k-points, 5 steps): 4.0 min on 4 vCPUs (Intel Xeon).", "VASP, LAK relaxation (6 atoms, 400 k-points, 4 steps): 1.9 min on 16 vCPUs (AMD EPYC).", "VASP, LAK single point with band energies (6 atoms, 400 k-points, bands at 87 k-points): 4.0 min on 4 vCPUs (Intel Xeon).", "Together these used 81 vCPU-minutes."]}}